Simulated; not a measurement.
{"formula": "La2RuPd", "space_group": "Amm2", "property": "plasma frequency and Fermi velocity", "method": {"name": "r²SCAN", "program": "The DFT code and BoltzTraP2 26.3.1", "known_error": "In our tests on 28 metals, its plasma frequencies missed the measured ones by 13% in the median and were mostly too high, most of all in the magnets Fe and FeSn, at 1.7 and 2.6 times the measured."}, "notes": ["BoltzTraP2 interpolated the bands from 910 irreducible k-points. The sums over the Fermi surface are at 300 K, without spin–orbit coupling. The plasma frequency is Drude's, unscreened. All electrons are taken to have one mean free path λ, which isn't calculated. Correlations that make electrons heavier are left out."], "values": {"plasma_frequency_eV": 2.92, "rms_fermi_velocity_1e5_m_per_s": 4.3, "resistivity_times_mean_free_path_1e-16_ohm_m2": 25.8, "lowest_plasma_frequency_eV": 2.57, "highest_plasma_frequency_eV": 3.38, "resistivity_times_mean_free_path_along_best_axis_1e-16_ohm_m2": 18.8, "resistivity_times_mean_free_path_along_worst_axis_1e-16_ohm_m2": 34.5}, "structure": {"cell": {"a": 4.566, "b": 4.149, "c": 10.312}, "sites": [["La", "2a", 0, 0, 0], ["La", "2b", 0.5, 0, 0.2947], ["Ru", "2a", 0, 0, 0.7718], ["Pd", "2b", 0.5, 0, 0.586]], "relaxed_in": "r²SCAN", "starting_structure": "a calculated one from the Open Quantum Materials Database"}, "ground_state": {"method": "r²SCAN", "program": "dft", "energy_above_hull_meV_per_atom": 28, "magnetic_order": "none"}, "notes_on_the_results": {"notes": ["The plasma frequency is 3.38 eV along c, 2.73 along b and 2.57 along a, with a root mean square of 2.92. On their own k-mesh, these sums have 0.43 states per eV and atom at the Fermi level.", "The resistivity times λ is 18.8 × 10⁻¹⁶ Ω m² along c, 29.3 along b and 34.5 along a, with a harmonic mean of 25.8."]}, "run_times": {"this_property": ["r²SCAN single point with band energies, 4 runs (4 atoms, 480 k-points): from 23 s (bands at 144 k-points) to 31 s (bands at 320 k-points) on 4 vCPUs (AMD EPYC), summing to 1.9 min.", "r²SCAN single point with band energies (4 atoms, 480 k-points, bands at 910 k-points): 14 s on 16 vCPUs (AMD EPYC).", "BoltzTraP2, band interpolation and Boltzmann transport, 3 runs (4 atoms, 3 bands): from 5 s (144 irreducible k-points) to 8 s (910 irreducible k-points) on 4 vCPUs (AMD EPYC), summing to 18 s.", "Together these used 12 vCPU-minutes."]}}